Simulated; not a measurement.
{"formula": "V2AuGa", "space_group": "P4/nmm", "property": "plasma frequency and Fermi velocity", "method": {"name": "r²SCAN", "program": "The DFT code and BoltzTraP2 26.3.1", "known_error": "In our tests on 28 metals, its plasma frequencies missed the measured ones by 13% in the median and were mostly too high, most of all in the magnets Fe and FeSn, at 1.7 and 2.6 times the measured."}, "notes": ["BoltzTraP2 interpolated the bands from 424 irreducible k-points. The sums over the Fermi surface are at 300 K, without spin–orbit coupling. The plasma frequency is Drude's, unscreened. All electrons are taken to have one mean free path λ, which isn't calculated. Correlations that make electrons heavier are left out.", "These are the figures of the magnetic order that is given, and can change much with that order.", "The remaining notes are on the crystal's structure and ground state.", "r²SCAN can give a metal moments that are too large, or that the real one lacks, and can choose the wrong order.", "r²SCAN's large moments on V made several metals' volumes over 5% too large in our tests."], "caution": "The crystal's structure or ground state is in some doubt; see the notes after the results.", "structure": {"origin_choice": 2, "cell": {"a": 3.306, "c": 11.2}, "sites": [["V", "2c", 0.25, 0.25, 0.0621], ["V", "2c", 0.25, 0.25, 0.3012], ["Au", "2c", 0.25, 0.25, 0.5729], ["Ga", "2c", 0.25, 0.25, 0.8237]], "relaxed_in": "r²SCAN", "starting_structure": "a calculated one from the Alexandria database"}, "values": {"plasma_frequency_eV": 1.77, "rms_fermi_velocity_1e5_m_per_s": 1.53, "resistivity_times_mean_free_path_1e-16_ohm_m2": 27.5, "lowest_plasma_frequency_eV": 0.78, "highest_plasma_frequency_eV": 2.1, "resistivity_times_mean_free_path_along_best_axis_1e-16_ohm_m2": 19.5, "resistivity_times_mean_free_path_along_worst_axis_1e-16_ohm_m2": 154}, "ground_state": {"method": "r²SCAN", "program": "dft", "energy_above_hull_meV_per_atom": 54, "magnetic_order": "antiferromagnetic"}, "notes_on_the_results": {"notes": ["The plasma frequency is 2.10 eV in the ab plane and 0.78 along c, with a root mean square of 1.77. On their own k-mesh, these sums have 0.79 states per eV and atom at the Fermi level.", "The resistivity times λ is 19.5 × 10⁻¹⁶ Ω m² in the ab plane and 154 along c, with a harmonic mean of 27.5.", "The remaining notes are on the crystal's structure and ground state.", "The crystal's relaxation moved far from the starting structure."]}, "run_times": {"this_property": ["r²SCAN single point with band energies, 5 runs (8 atoms, 726 k-points, spin-polarised): from 32 s (bands at 72 k-points) to 81 s (bands at 320 k-points) on 16 vCPUs (Intel Xeon), summing to 4.4 min.", "BoltzTraP2, band interpolation and Boltzmann transport, 3 runs (8 atoms, 10 bands): from 5 s (164 irreducible k-points) to 10 s (424 irreducible k-points) on 4 vCPUs (Intel Xeon), summing to 22 s.", "Together these used 72 vCPU-minutes."]}}